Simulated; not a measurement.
{"formula": "TiRhZnAl", "space_group": "F-43m", "property": "relaxed structure and formation energy", "method": {"name": "r²SCAN", "program": "dft", "known_error": "On alloys and other crystals with few anions or none in our tests, it missed measured formation enthalpies by 0.05 eV per atom and volumes by 1.5% on average. Its competing phases and elements may have used any of our builds. Put on one zero, their energies agreed within 0.13 meV per atom in nine of ten, but about one magnetic run in fifty ended in another state."}, "notes": ["A learned potential took the relaxation's first steps, and DFT finished it. No distortion of lower symmetry was looked for, except any that an order of spins or orbitals brings, so the crystal may be unstable against one.", "The hull is built from a list of measured and predicted phases of these elements, in the same method. Most of those were relaxed by a learned potential and then loosely by DFT, which in a few left the potential's cell as it was.", "In our tests the cohesive energies of 22 transition metals missed by 0.4 eV per atom on average, and a compound carries its elements' errors in proportion.", "Our list of phases has no other structure of this formula, so none was compared."], "caution": "Some of these results are doubtful; see the notes after them.", "structure": {"cell": {"a": 6.109}, "sites": [["Ti", "4a", 0, 0, 0], ["Rh", "4c", 0.25, 0.25, 0.25], ["Zn", "4d", 0.75, 0.75, 0.75], ["Al", "4b", 0.5, 0.5, 0.5]], "relaxed_in": "r²SCAN", "before_relaxation": {"source": "a calculated one from the Alexandria database", "space_group": "F-43m", "cell": {"a": 6.154}, "sites": [["Ti", "4a", 0, 0, 0], ["Rh", "4c", 0.25, 0.25, 0.25], ["Zn", "4d", 0.75, 0.75, 0.75], ["Al", "4b", 0.5, 0.5, 0.5]]}}, "values": {"formation_energy_eV_per_atom": -0.683, "energy_above_hull_meV_per_atom": 54, "cohesive_energy_eV_per_atom": 4.48, "band_gap_eV": 0.0, "states_at_fermi_level_per_eV_per_atom": 0.13, "unenhanced_sommerfeld_coefficient_mJ_per_K2_per_mol_of_atoms": 0.3, "density_g_per_cm3": 7.08, "volume_Å3_per_atom": 14.25, "magnetic_order": "none", "dimensions_of_bonding": 3, "is_polar": false, "nearest_neighbours_Å": {"Rh–Al": 2.65, "Ti–Rh": 2.65, "Ti–Zn": 2.65}, "neighbours": {"Ti": "4 Rh at 2.65 Å, 4 Zn at 2.65 Å and 6 Al at 3.05 Å", "Rh": "4 Ti at 2.65 Å, 4 Al at 2.65 Å and 6 Zn at 3.05 Å", "Zn": "4 Ti at 2.65 Å, 4 Al at 2.65 Å and 6 Rh at 3.05 Å", "Al": "4 Rh at 2.65 Å, 4 Zn at 2.65 Å and 6 Ti at 3.05 Å"}, "lowest_mixture_of_other_formulas": [{"formula": "TiZn2", "space_group": "P6_3/mmc", "share_of_atoms": 0.375, "formation_energy_eV_per_atom": -0.29, "structure_is_from": "the Materials Project"}, {"formula": "RhAl", "space_group": "Pm-3m", "share_of_atoms": 0.321, "formation_energy_eV_per_atom": -1.167, "structure_is_from": "the Materials Project"}, {"formula": "Ti13Rh8Al9", "space_group": "R3m", "share_of_atoms": 0.268, "formation_energy_eV_per_atom": -0.801, "structure_is_by_analogy": true}, {"formula": "Rh2TiAl", "space_group": "I4/mmm", "share_of_atoms": 0.036, "formation_energy_eV_per_atom": -1.077, "structure_is_from": "OQMD"}], "energy_above_that_mixture_meV_per_atom": 54}, "notes_on_the_results": {"notes": ["The states at the Fermi level are averaged over about 0.1 eV. Its bands overlap so little that this average may be what gives it most of them, so they and the Sommerfeld coefficient are only rough.", "The formation energy is relative to ω-Ti (lower in r²SCAN than its usual form), fcc Rh, hcp Zn and fcc Al.", "No lower state came from starting with parallel spins.", "Any gap is under 0.05 eV, as the valence and conduction bands touch or nearly do. They are at most 0.04 eV apart.", "Its bands, in r²SCAN, touch or overlap only slightly, and that functional can close a real gap."]}, "run_times": {"relaxation_and_ground_state": ["The learned potential PET-MAD, first guess at the structure, which DFT may not use (4 atoms): 10 s on 4 vCPUs (AMD EPYC).", "r²SCAN single point, 4 runs (4 atoms): from 3 s (6×6×6 k-mesh, spin-polarised) to 8 s (8×8×8 k-mesh, spin-polarised, light settings) on 4 vCPUs (AMD EPYC), summing to 23 s.", "r²SCAN relaxation, 2 runs (4 atoms, 4 steps): 7 s (9×9×9 k-mesh) and 22 s (16×16×16 k-mesh) on 4 vCPUs (AMD EPYC).", "r²SCAN single point with band energies, 3 runs (4 atoms, 9×9×9 k-mesh): from 5 s (bands at 6 k-points) to 16 s (bands at 414 k-points) on 4 vCPUs (AMD EPYC), summing to 30 s.", "Together these used 6.1 vCPU-minutes."]}}